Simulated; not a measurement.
{"formula": "BiHfSbO6", "space_group": "P-31c", "property": "relaxed structure and formation energy", "method": {"name": "r²SCAN", "program": "dft", "known_error": "On oxides and halides in our tests, it missed measured formation enthalpies by 0.07 eV per atom and volumes by 1% on average. Its competing phases and elements may have used one too. Put on one zero, their energies agreed within 0.13 meV per atom in nine of ten, but about one magnetic run in fifty ended in another state."}, "notes": ["A learned potential took the relaxation's first steps, and DFT finished it. No distortion of lower symmetry was looked for, except any that an order of spins or orbitals brings, so the crystal may be unstable against one.", "The values with spin–orbit coupling rest on a further run, with no atom moved. All the others leave it out. In our tests on four compounds of Pb, formation energies lay 0.12 eV per atom below measured enthalpies on average without the coupling, and 0.03 below with it.", "The hull is built from a list of measured and predicted phases of these elements, in the same method. Most of those were relaxed by a learned potential and then loosely by DFT, which in a few left the potential's cell as it was.", "In our tests the cohesive energies of 22 transition metals missed by 0.4 eV per atom on average, and a compound carries its elements' errors in proportion.", "Without spin–orbit coupling, which lowers free atoms of Tl, Pb, Bi and Po, the cohesive energy is too high.", "Our list of phases has no other structure of this formula, so none was compared.", "With spin–orbit coupling a gap in r²SCAN is usually too narrow, so it needn't be nearer the real one than the gap without."], "structure": {"cell": {"a": 5.406, "c": 9.839}, "sites": [["Bi", "2b", 0, 0, 0], ["Hf", "2c", "1/3", "2/3", 0.25], ["Sb", "2d", "2/3", "1/3", 0.25], ["O", "12i", 0.0133, 0.3714, 0.6392]], "relaxed_in": "r²SCAN", "before_relaxation": {"source": "a calculated one from the Alexandria database", "space_group": "P-31c", "cell": {"a": 5.447, "c": 9.939}, "sites": [["Bi", "2b", 0, 0, 0], ["Hf", "2c", "1/3", "2/3", 0.25], ["Sb", "2d", "2/3", "1/3", 0.25], ["O", "12i", 0.0108, 0.3699, 0.6392]]}}, "values": {"formation_energy_eV_per_atom": -2.2, "energy_above_hull_meV_per_atom": 78, "cohesive_energy_eV_per_atom": 5.34, "band_gap_eV": 2.72, "gap_is_direct": true, "least_direct_gap_eV": 2.72, "density_g_per_cm3": 8.07, "volume_Å3_per_atom": 13.84, "magnetic_order": "none", "formation_energy_with_spin_orbit_eV_per_atom": -2.133, "band_gap_with_spin_orbit_eV": 2.41, "least_direct_gap_with_spin_orbit_eV": 2.41, "dimensions_of_bonding": 3, "is_polar": false, "nearest_neighbours_Å": {"Sb–O": 1.99, "Hf–O": 2.09, "Bi–O": 2.4}, "neighbours": {"Bi": "6 O at 2.40 Å [BiO₆ octahedron]", "Hf": "6 O at 2.09 Å [HfO₆ octahedron, angles 78 to 95°]", "Sb": "6 O at 1.99 Å [SbO₆ octahedron, angles 82 to 93°]", "O": "1 Sb at 1.99 Å, 1 Hf at 2.09 Å (Sb–O–Hf 100°) and 1 Bi at 2.40 Å"}, "shortest_distances_of_other_pairs_Å": {"Hf–Sb": 3.12, "Bi–Hf": 3.97, "Bi–Sb": 3.97}, "lowest_mixture_of_other_formulas": [{"formula": "BiSbO4", "space_group": "C2/c", "share_of_atoms": 0.667, "formation_energy_eV_per_atom": -1.516, "structure_is_from": "the Materials Project"}, {"formula": "HfO2", "space_group": "P2_1/c", "share_of_atoms": 0.333, "formation_energy_eV_per_atom": -3.802, "structure_is_from": "the Materials Project"}], "energy_above_that_mixture_meV_per_atom": 78}, "notes_on_the_results": {"notes": ["Through its 6 O, Bi shares corners with 6 Hf and 6 Sb. Through its 6 O, Hf shares edges with 3 Sb, and corners with 6 Bi. Through its 6 O, Sb shares edges with 3 Hf, and corners with 6 Bi.", "The formation energy is relative to rhombohedral Bi, hcp Hf, rhombohedral Sb and O₂ molecules.", "No moments survive from a start with parallel spins.", "The band gap is direct, at Γ.", "Without spin–orbit coupling, a wide gap in r²SCAN of an oxide of Bi is typically within about 10% of the measured edge of absorption."]}, "run_times": {"relaxation_and_ground_state": ["The learned potential PET-MAD, first guess at the structure, which DFT may not use (18 atoms): 13 s on 4 vCPUs (AMD EPYC).", "r²SCAN single point, 3 runs (18 atoms): from 7 s (32 k-points) to 22 s (196 k-points) on 4 vCPUs (AMD EPYC), summing to 43 s.", "r²SCAN relaxation (18 atoms, 48 k-points, 5 steps): 13 s on 4 vCPUs (AMD EPYC).", "r²SCAN single point with band energies (18 atoms, 48 k-points, bands at 51 k-points): 8 s on 16 vCPUs (AMD EPYC).", "r²SCAN single point with band energies (18 atoms, 48 k-points, bands at 3 k-points): 9 s on 4 vCPUs (AMD EPYC).", "r²SCAN+SOC single point with band energies, 2 runs (18 atoms, 32 k-points): 10 s (bands at 8 k-points) and 13 s (with a search for the band edges over many further k-points) on 16 vCPUs (AMD EPYC).", "Together these used 13 vCPU-minutes."]}}